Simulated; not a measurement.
{"formula": "YRuGe2", "space_group": "Immm", "property": "relaxed structure and formation energy", "method": {"name": "r²SCAN", "program": "dft", "known_error": "On alloys and other crystals with few anions or none in our tests, it missed measured formation enthalpies by 0.05 eV per atom and volumes by 1.5% on average. Its competing phases and elements may have used any of our builds. Put on one zero, their energies agreed within 0.13 meV per atom in nine of ten, but about one magnetic run in fifty ended in another state."}, "notes": ["A learned potential took the relaxation's first steps, and DFT finished it. No distortion of lower symmetry was looked for, except any that an order of spins or orbitals brings, so the crystal may be unstable against one.", "The hull is built from a list of measured and predicted phases of these elements, in the same method. Most of those were relaxed by a learned potential and then loosely by DFT, which in a few left the potential's cell as it was.", "In our tests the cohesive energies of 22 transition metals missed by 0.4 eV per atom on average, and a compound carries its elements' errors in proportion.", "The states at the Fermi level are averaged over about 0.1 eV.", "A label such as Y1 counts that element's sites, in the structure's order.", "The formation energy is relative to hcp Y (ferromagnetic in r²SCAN, unlike the real metal; the moments lower that metal by about 40 meV per Y atom), hcp Ru and diamond Ge.", "Our list of phases has no other structure of this formula, so none was compared."], "values": {"formation_energy_eV_per_atom": -0.67, "energy_above_hull_meV_per_atom": 58, "cohesive_energy_eV_per_atom": 5.21, "band_gap_eV": 0.0, "states_at_fermi_level_per_eV_per_atom": 0.57, "unenhanced_sommerfeld_coefficient_mJ_per_K2_per_mol_of_atoms": 1.35, "density_g_per_cm3": 7.36, "volume_Å3_per_atom": 18.91, "magnetic_order": "none", "dimensions_of_bonding": 3, "is_polar": false, "nearest_neighbours_Å": {"Ru–Ge": 2.43, "Y–Ge": 2.93, "Y–Ru": 3.11}, "neighbours": {"Y1": "4 Ru at 3.11 Å and 10 Ge (4 at 3.29, 2 at 3.31 and 4 at 3.38 Å)", "Y2": "9 Ge at 2.93 to 3.36 Å and 6 Ru (2 at 3.25 and 4 at 3.26 Å)", "Ru": "5 Ge at 2.43 to 2.63 Å and 5 Y (2 at 3.11, 1 at 3.25 and 2 at 3.26 Å)", "Ge1": "2 Ru at 2.45 Å, 1 Ge at 2.57 Å and 5 Y (1 at 3.36 and 4 at 3.38 Å) [4 more Ge at 3.18 Å]", "Ge2": "2 Ru at 2.49 Å, 1 Ge at 2.49 Å and 6 Y (2 at 2.96 and 4 at 3.29 Å)", "Ge3": "3 Ru (2 at 2.43 and 1 at 2.63 Å), 5 Ge (1 at 2.85, 2 at 3.11 and 2 at 3.18 Å) and 4 Y (2 at 2.93, 1 at 3.08 and 1 at 3.31 Å)"}, "shortest_distances_of_other_pairs_Å": {"Y–Y": 3.99}, "lowest_mixture_of_other_formulas": [{"formula": "Y2Ru3Ge5", "space_group": "Ibam", "share_of_atoms": 0.833, "formation_energy_eV_per_atom": -0.677, "structure_is_from": "the Materials Project"}, {"formula": "YGe", "space_group": "Cmcm", "share_of_atoms": 0.167, "formation_energy_eV_per_atom": -0.977, "structure_is_from": "the Materials Project"}], "energy_above_that_mixture_meV_per_atom": 58}, "structure": {"cell": {"a": 4.214, "b": 9.005, "c": 15.943}, "sites": [["Y", "4g", 0, 0.2434, 0], ["Y", "4i", 0, 0, 0.2088], ["Ru", "8l", 0, 0.249, 0.3567], ["Ge", "4i", 0, 0, 0.4194], ["Ge", "4j", 0.5, 0, 0.0781], ["Ge", "8l", 0, 0.3416, 0.2003]], "relaxed_in": "r²SCAN", "before_relaxation": {"source": "a calculated one from the Alexandria database", "space_group": "Immm", "cell": {"a": 4.249, "b": 9.079, "c": 15.984}, "sites": [["Y", "4g", 0, 0.2418, 0], ["Y", "4i", 0, 0, 0.2084], ["Ru", "8l", 0, 0.2494, 0.357], ["Ge", "4i", 0, 0, 0.4189], ["Ge", "4j", 0.5, 0, 0.0786], ["Ge", "8l", 0, 0.3419, 0.2001]]}}, "notes_on_the_results": {"notes": ["No lower state came from starting with parallel or opposed spins."]}, "run_times": {"relaxation_and_ground_state": ["The learned potential PET-MAD, first guess at the structure, which DFT may not use (16 atoms): 10 s on 4 vCPUs (Intel Xeon).", "r²SCAN single point, 3 runs (16 atoms): from 22 s (120 k-points, light settings) to 37 s (40 k-points, spin-polarised) on 4 vCPUs (Intel Xeon), summing to 88 s.", "r²SCAN single point, 9 runs: from 10 s (16 atoms, 120 k-points, spin-polarised, light settings) to 2.0 min (32 atoms, 80 k-points, spin-polarised, light settings) on 16 vCPUs (Intel Xeon), summing to 4.7 min.", "r²SCAN relaxation, 2 runs (16 atoms): 30 s (288 k-points, 4 steps) and 35 s (135 k-points, 6 steps) on 16 vCPUs (Intel Xeon).", "r²SCAN single point with band energies (16 atoms, 160 k-points, bands at 176 k-points): 27 s on 16 vCPUs (Intel Xeon).", "Together these used 1.8 vCPU-hours."]}}